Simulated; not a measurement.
{"formula": "LiCaAcSe3", "space_group": "P2_1/m", "property": "relaxed structure and formation energy", "method": {"name": "r²SCAN+rVV10", "program": "dft", "known_error": "On compounds with a large volume per atom in our tests, it missed measured formation enthalpies by 0.06 eV per atom and volumes by 1.7% on average."}, "notes": ["A learned potential took the relaxation's first steps, and DFT finished it. No distortion of lower symmetry was looked for, except any that an order of spins or orbitals brings, so the crystal may be unstable against one.", "The values with spin–orbit coupling rest on a further run, with no atom moved. All the others leave it out.", "The hull is built from a list of measured and predicted phases of these elements, in the same method. Most of those were relaxed by a learned potential and then loosely by DFT, which in a few left the potential's cell as it was.", "A label such as Se1 counts that element's sites, in the structure's order.", "The formation energy is relative to bcc Li, fcc Ca, fcc Ac and trigonal Se.", "Our list of phases has no other structure of this formula, so none was compared.", "Actinium has no stable isotope, so this crystal is radioactive.", "The gap in r²SCAN+rVV10 is typically 20 to 30% too narrow, by our tests."], "structure": {"cell": {"a": 8.622, "b": 4.207, "c": 9.07, "beta": 103.13}, "sites": [["Li", "2e", 0.0913, 0.25, 0.0923], ["Ca", "2e", 0.6627, 0.25, 0.6617], ["Ac", "2e", 0.1854, 0.25, 0.7332], ["Se", "2e", 0.1005, 0.25, 0.369], ["Se", "2e", 0.5723, 0.25, 0.3307], ["Se", "2e", 0.7914, 0.25, 0.9953]], "relaxed_in": "r²SCAN+rVV10", "before_relaxation": {"source": "a calculated one from the Alexandria database", "space_group": "P2_1/m", "cell": {"a": 8.728, "b": 4.226, "c": 9.132, "beta": 102.69}, "sites": [["Li", "2e", 0.0899, 0.25, 0.0909], ["Ca", "2e", 0.6619, 0.25, 0.6633], ["Ac", "2e", 0.183, 0.25, 0.7309], ["Se", "2e", 0.1003, 0.25, 0.3685], ["Se", "2e", 0.5753, 0.25, 0.3324], ["Se", "2e", 0.7921, 0.25, 0.9984]]}}, "values": {"formation_energy_eV_per_atom": -2.087, "energy_above_hull_meV_per_atom": 41, "cohesive_energy_eV_per_atom": 4.72, "band_gap_eV": 1.84, "gap_is_direct": false, "least_direct_gap_eV": 1.94, "density_g_per_cm3": 5.3, "volume_Å3_per_atom": 26.7, "magnetic_order": "none", "formation_energy_with_spin_orbit_eV_per_atom": -2.083, "band_gap_with_spin_orbit_eV": 1.84, "least_direct_gap_with_spin_orbit_eV": 1.85, "dimensions_of_bonding": 3, "is_polar": false, "nearest_neighbours_Å": {"Li–Se": 2.49, "Ca–Se": 2.93, "Ac–Se": 3.11}, "neighbours": {"Li": "4 Se (1 at 2.49, 1 at 2.53 and 2 at 2.54 Å), 2 Li at 2.92 Å, 2 Ca at 3.43 Å and 1 Ac at 3.53 Å [LiSe₄ tetrahedron, angles 98 to 113°]", "Ca": "6 Se (3 at 2.93, 1 at 2.98 and 2 at 2.99 Å) [CaSe₆ octahedron, angles 86 to 94°]", "Ac": "7 Se (2 at 3.11, 4 at 3.21 and 1 at 3.22 Å) and 1 Li at 3.53 Å", "Se1": "1 Li at 2.49 Å, 2 Ca at 2.99 Å and 3 Ac (2 at 3.21 and 1 at 3.22 Å)", "Se2": "3 Ca at 2.93 Å and 2 Ac at 3.11 Å", "Se3": "3 Li (1 at 2.53 and 2 at 2.54 Å), 1 Ca at 2.98 Å and 2 Ac at 3.21 Å"}, "lowest_mixture_of_other_formulas": [{"formula": "Ac2Se3", "space_group": "Pnma", "share_of_atoms": 0.417, "formation_energy_eV_per_atom": -2.384, "structure_is_by_analogy": true}, {"formula": "CaSe", "space_group": "Fm-3m", "share_of_atoms": 0.333, "formation_energy_eV_per_atom": -2.337, "structure_is_from": "the Materials Project"}, {"formula": "Li2Se", "space_group": "Fm-3m", "share_of_atoms": 0.25, "formation_energy_eV_per_atom": -1.42, "structure_is_from": "the Materials Project"}], "energy_above_that_mixture_meV_per_atom": 41}, "notes_on_the_results": {"notes": ["Through its 4 Se, Li shares edges with 2 Li, 2 Ca and 3 Ac, and corners with 2 Li (Li–Se–Li 112°), 1 Ca and 3 Ac. Through its 6 Se, Ca shares edges with 2 Li, 4 Ca and 4 Ac, and corners with 1 Li and 6 Ac. Through its 7 Se, Ac shares faces with 2 Ac, edges with 3 Li, 4 Ca and 2 Ac, and corners with 3 Li and 6 Ca.", "No moments survive from a start with parallel spins.", "The band gap is indirect, from the zone-boundary point k = (0.5, 0, −0.5) to Γ. The least direct gap lies at Γ. Here k is in the reciprocal axes of the conventional cell."]}, "run_times": {"relaxation_and_ground_state": ["The learned potential PET-MAD, first guess at the structure, which DFT may not use (12 atoms): 12 s on 4 vCPUs (AMD EPYC).", "r²SCAN+rVV10 single point, 2 runs (12 atoms): 47 s (24 k-points) and 2.1 min (36 k-points, spin-polarised) on 4 vCPUs (Intel Xeon).", "r²SCAN+rVV10 single point (12 atoms, 120 k-points): 32 s on 16 vCPUs (Intel Xeon).", "r²SCAN+rVV10 relaxation (12 atoms, 36 k-points, 7 steps): 78 s on 16 vCPUs (Intel Xeon).", "r²SCAN+rVV10 single point with band energies (12 atoms, 36 k-points, bands at 85 k-points): 30 s on 16 vCPUs (Intel Xeon).", "r²SCAN+rVV10 single point with band energies (12 atoms, 36 k-points, bands at 26 k-points): 80 s on 4 vCPUs (Intel Xeon).", "r²SCAN+rVV10+SOC single point with band energies (12 atoms, 24 k-points, bands at 12 k-points): 1.8 min on 16 vCPUs (Intel Xeon).", "Together these used 83 vCPU-minutes."]}}